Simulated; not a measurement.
{"formula": "MnZn6", "space_group": "Fm-3m", "property": "optical response and colour of a metal", "method": {"name": "r²SCAN", "program": "dft", "known_error": "In our tests on 21 metals, its reflectance near 633 nm missed the measured one by 4 percentage points in the median, but by 19 to 28 in copper, TiN and AuAl₂, and in an earlier test by 38 in VN."}, "notes": ["The spectrum is that of independent particles, without local fields or spin–orbit coupling. The free electrons' damping isn't calculated, but taken as 0.1 eV. The transitions between bands are smeared by 0.1 eV, and their lifetimes, which would smooth peaks and dips, are left out.", "A reflectance is a flat surface's at normal incidence, and the colour is that of its mirror reflection in daylight. They and ε are means over polarisations. The film is free-standing and has that mean ε, and the sunlight is AM1.5G. The sphere is far smaller than the wavelength, and a value for a range is a mean over photon energy.", "These are the figures of the magnetic order that is given, and can change much with that order. The plasma energy and colour can be far off if the moments are false. Its magnetic order, with its orbitals, has less symmetry than the structure, and so adds to any difference between polarisations. Domains, or warmth, would average that part out.", "The lowest plasmon is taken as the first energy at which ε₁ rises through zero with an ε₂ under 2, or under 5 if that zero is sharp. The strongest peak of energy loss can lie far higher. Over 8 eV ε₁ often grazes zero, so the plasmon can be many eV wide, and another zero could have counted. Its energy hasn't been tested against measurement.", "The remaining notes are on the crystal's structure and ground state.", "r²SCAN can give a metal moments that are too large, or that the real one lacks, and can choose the wrong order."], "caution": "The crystal's structure or ground state is in some doubt; see the notes after the results.", "structure": {"cell": {"a": 7.492}, "sites": [["Mn", "4a", 0, 0, 0], ["Zn", "24d", 0, 0.25, 0.25]], "relaxed_in": "r²SCAN", "starting_structure": "a calculated one, made by putting other elements into a structure from the Materials Project or the Crystallography Open Database and relaxing it with the learned potential PET-OMat"}, "values": {"unscreened_plasma_energy_of_free_electrons_eV": 4.48, "polarisation_of_plasmon_and_onset": "in the direction in which the crystal conducts best", "lowest_plasmon_eV": 12.71, "interband_onset_eV": null, "reflectance_percent": {"450 nm": 64, "550 nm": 65, "633 nm": 65, "650 nm": 66}, "permittivity_at_633_nm": {"ε1": -10, "ε2": 29}, "interband_ε2": {"0.5 eV": 46, "0.75 eV": 42, "1 eV": 47, "1.25 eV": 64, "1.5 eV": 45, "2 eV": 29, "3 eV": 16, "5 eV": 5.5}, "plasmonic_quality_−ε1/ε2_at_633_nm": 0.34, "colour_CIELAB": {"L*": 85, "a*": 0, "b*": 1, "C*": 1}, "sunlight_absorbed_by_an_opaque_piece_percent": 32, "daylight_through_a_10_nm_film_percent": 15, "width_of_hyperbolic_range_eV": null, "absorption_of_a_small_sphere_in_water_um2_per_um3": {"400 to 700 nm": 11, "700 to 1350 nm": 3.1}, "mean_interband_ε2_from_800_to_2500_nm": 49}, "ground_state": {"method": "r²SCAN", "program": "dft", "energy_above_hull_meV_per_atom": 19, "magnetic_order": "antiferromagnetic"}, "notes_on_the_results": {"notes": ["The free electrons' plasma energy is 4.48 eV (5.1 along a, 5.1 along b and 2.7 along c). The plasmon is given for light polarised in the direction in which the crystal conducts best. With the transitions between bands, the lowest plasmon lies at 12.71 eV, where that polarisation's ε₁ rises through zero and ε₂, with the free electrons' part, is 0.73.", "Up to 8 eV, the mean ε₂ of the transitions between bands has a local peak of 64 at 1.2 eV. For light polarised in the direction in which the crystal conducts best, the ε₂ of the transitions between bands is already over 1 at 0.3 eV, the lowest energy that is looked at, so no onset is given. A clear window, in which it stays under 1 just above the plasmon, is looked for only where the plasmon lies under 5 eV.", "At 633 nm, by axis, ε is −18 + 39i along c, −5.8 + 25i along b and −5.8 + 25i along a. Depending on the polarisation, the reflectance runs from 62 to 72%, a contrast of 11 points by the unrounded values.", "The absorption of a small sphere of it in water has no strong, clear peak between 0.5 and 5 eV, but rises to 87 μm² per μm³ by 5 eV. The sphere's plasmon needs ε₁ near −3.5 and a small ε₂.", "From 0.40 eV to 1.35 eV, ε₁ is negative for one polarisation and positive for another. But to count as hyperbolic it has to be larger in size than ε₂ in both, and no such range is 0.05 eV wide. Within that stretch it comes nearest at 0.49 eV, where ε is −73 + 83i along a and 23 + 24i along c.", "The order of its spins splits polarisations that the structure makes alike, so its contrast between polarisations and any hyperbolic range may owe something to that order, and aren't given as values.", "The remaining notes are on the crystal's structure and ground state.", "In its magnetic order, a distortion strains the crystal by up to 2.6%, which is averaged out in the structure that is given."]}, "run_times": {"this_property": ["r²SCAN single point with independent-particle optics (14 atoms, 567 k-points, 163 bands, k·p interpolation between the k-points, spin-polarised): 90 s on 16 vCPUs (AMD EPYC)."]}}